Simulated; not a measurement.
{"material": "amorphous Sc₀.₆Ti₀.₄O₁.₇ on monolayer MoS₂", "family": "amorphous insulators on monolayer channels", "design": {"channel": "MoS2", "host": "Sc", "guest": "Ti", "share": 0.4, "nitrogen": 0}, "what": "one periodic stack of amorphous Sc₀.₆Ti₀.₄O₁.₇ and monolayer MoS₂, with two interfaces", "formula": "Mo12Sc26Ti17H8O77S24", "method": "A stack is periodic, with one perfect trigonal prismatic sheet of 12 formula units between the two faces of a film of the insulator. The film was melted and quenched alone by the learned potential PET-MAD, with every mass set to 25 u, and four hydrogens on each face, which extra anions balance (two H₂O in an oxide). Restraints kept it within 21 Å, the anions apart, and each hydrogen on an anion near its face. That potential, with D3's dispersion, laid the sheet on the film and set the stack's height. Then r²SCAN+rVV10 relaxed its atoms for up to about eight steps at Γ, and r²SCAN at one other k-point lined up the sheet and the film's middle by the potentials at their atoms. The insulator's edges are medians over 6 cells of the glass alone, which PET-MAD quenched and r²SCAN relaxed. They are from PBE0 with 1/ε∞ of exact exchange, in one snapshot of PET-MAD's zero-point and 300 K vibrations. The sheet is cut from the 2H crystal, as r²SCAN+rVV10 relaxes that. Its edges are the free sheet's in HSE06, each moved as spin–orbit coupling moves r²SCAN's. The code is our DFT code, but for the crystal, the spin–orbit shifts and the glass's ε∞, which are VASP's.", "check_against_measurements": {"summary": "This method failed its check, against 20 barriers for holes by photoemission on MoS₂ and WS₂ of one or more layers. A change of insulator was 1.31 eV off (root mean square), where 0.5 was allowed and predicting no change gives 1.28. The values were 1.0 eV off, and the worst, one each of TiO₂ and ZnO, 2.5 eV. Three changes of channel on silica were 0.95 eV off, against 0.57. Six conduction edges by internal photoemission were from 0.4 eV too low to 1.4 eV too high. These figures are from before hydrogen was tethered to the anions in the melt. The channel's gap, which the barrier for electrons subtracts, is unchecked, as are the density, the permittivity and the bonds.", "properties": {}}, "caveats": ["The barriers rest on the dipoles of the film's faces, which the potential and the assumed amount of hydrogen set, and the standard errors leave that out. The potential feels no long-range field, and nothing keeps a film unpolarised. So a stack's barriers are for the film's middle, between faces whose own can differ by 2 eV. An insulator that is grown on a sheet may meet it quite differently, and its screening of the sheet's gap isn't included.", "A stack has a gap if r²SCAN gives it over 0.3 eV at its one k-point. The others are averaged in, and the mean is unsound if they are the majority.", "By our own rule, a cell is partly crystallised if its cations' strongest Bragg peak is over half a perfect crystal's. Glassy ones have 0.15 to 0.4 of it, and some lie between.", "The hybrid's gaps of these glasses can miss those of real films by about 2 eV either way. Silica's is 9.9 eV against a measured 8.9 (Afanas'ev and Stesmans, 2000).", "The quick quench leaves defects in some films, such as molecules of water, or silicon with under four anions."], "this_stack": {"electron_barrier_ev": 2.155, "hole_barrier_ev": 0.991, "r2scan_gap_at_one_k_point_ev": 1.914}, "mean_of_all_stacks": {"electron_barrier_ev": 1.557, "hole_barrier_ev": 1.588, "percent_with_a_gap": 100.0}, "partly_crystallised": false, "strongest_bragg_peak_of_the_cations": 0.439, "closest_pair_across_without_hydrogen": {"atoms": "S–O", "angstrom": 2.99}, "hydrogens_on_no_anion": 0, "oxygens_with_two_or_more_hydrogens": 0, "quench_ps": 13.8, "structure_from_learned_potential": {"lattice_angstrom": [[11.0, 0.0, 0.0], [-5.5, 9.526, 0.0], [0.0, 0.0, 26.487]], "sites_fractional": [["Mo", 0.178, 0.6761, 0.057], ["S", 0.8461, 0.3446, 0.9977], ["S", 0.8445, 0.3425, 0.1151], ["Mo", 0.3446, 0.0102, 0.0571], ["S", 0.0115, 0.6764, 0.9984], ["S", 0.0111, 0.6766, 0.1156], ["Mo", 0.1781, 0.1762, 0.0569], ["S", 0.8453, 0.8416, 0.9978], ["S", 0.8455, 0.8444, 0.1153], ["Mo", 0.3453, 0.5094, 0.0572], ["S", 0.0134, 0.1776, 0.9976], ["S", 0.011, 0.1759, 0.115], ["Mo", 0.511, 0.8422, 0.0561], ["S", 0.1788, 0.5096, 0.9985], ["S", 0.1775, 0.5091, 0.1157], ["Mo", 0.5117, 0.343, 0.0571], ["S", 0.1781, 0.0098, 0.9984], ["S", 0.1778, 0.01, 0.1157], ["Mo", 0.6792, 0.6766, 0.0571], ["S", 0.3454, 0.3432, 0.9985], ["S", 0.3448, 0.3426, 0.1158], ["Mo", 0.8471, 0.0096, 0.0555], ["S", 0.5123, 0.6749, 0.9984], ["S", 0.5126, 0.6778, 0.1158], ["Mo", 0.6782, 0.1777, 0.0557], ["S", 0.3436, 0.844, 0.9985], ["S", 0.3456, 0.8436, 0.1154], ["Mo", 0.8447, 0.5096, 0.0569], ["S", 0.51, 0.1767, 0.998], ["S", 0.5125, 0.1765, 0.1155], ["Mo", 0.0115, 0.8433, 0.0569], ["S", 0.6781, 0.5096, 0.9985], ["S", 0.6787, 0.5099, 0.1157], ["Mo", 0.0114, 0.3425, 0.0566], ["S", 0.6782, 0.0095, 0.9971], ["S", 0.6806, 0.0112, 0.1123], ["Ti", 0.647, 0.4179, 0.6445], ["O", 0.9752, 0.2492, 0.7896], ["O", 0.7623, 0.9056, 0.4044], ["O", 0.6638, 0.1915, 0.5293], ["O", 0.9034, 0.4133, 0.2949], ["O", 0.5004, 0.0924, 0.6857], ["O", 0.6565, 0.8259, 0.6906], ["Ti", 0.3193, 0.8158, 0.3233], ["Sc", 0.3123, 0.8164, 0.4427], ["Sc", 0.5011, 0.6709, 0.6462], ["O", 0.3774, 0.4174, 0.4447], ["O", 0.7195, 0.7722, 0.2984], ["Sc", 0.129, 0.9705, 0.3987], ["O", 0.1788, 0.0247, 0.7785], ["O", 0.6106, 0.9804, 0.2209], ["O", 0.9093, 0.4793, 0.3854], ["O", 0.0802, 0.4022, 0.4772], ["O", 0.5809, 0.3985, 0.714], ["Ti", 0.6859, 0.6558, 0.5413], ["Ti", 0.2595, 0.6883, 0.8466], ["O", 0.8496, 0.4386, 0.7605], ["O", 0.8216, 0.1963, 0.424], ["Ti", 0.9412, 0.2002, 0.7266], ["O", 0.4881, 0.2512, 0.6163], ["Ti", 0.0158, 0.2865, 0.423], ["Sc", 0.5992, 0.976, 0.6814], ["O", 0.206, 0.1301, 0.6379], ["O", 0.8983, 0.9606, 0.614], ["Sc", 0.6611, 0.2604, 0.7374], ["Ti", 0.4239, 0.4207, 0.7086], ["Sc", 0.6525, 0.0087, 0.3873], ["O", 0.9604, 0.8366, 0.4464], ["Ti", 0.7329, 0.9272, 0.5817], ["O", 0.8665, 0.4655, 0.4835], ["O", 0.9711, 0.8704, 0.3461], ["Ti", 0.051, 0.5191, 0.3443], ["Ti", 0.2966, 0.662, 0.7274], ["Sc", 0.5819, 0.1114, 0.2743], ["O", 0.3704, 0.7024, 0.9003], ["O", 0.7607, 0.3536, 0.6529], ["O", 0.5179, 0.1521, 0.7851], ["O", 0.1169, 0.4008, 0.3674], ["O", 0.0146, 0.2783, 0.6098], ["O", 0.6897, 0.5818, 0.4707], ["O", 0.3852, 0.8576, 0.5134], ["O", 0.4293, 0.5817, 0.7224], ["Sc", 0.5906, 0.8359, 0.2736], ["Sc", 0.3556, 0.9846, 0.7637], ["Sc", 0.7178, 0.3874, 0.3363], ["Sc", 0.3046, 0.4979, 0.5044], ["O", 0.7575, 0.5918, 0.3726], ["Ti", 0.5581, 0.4905, 0.4232], ["O", 0.2978, 0.1694, 0.3982], ["O", 0.3322, 0.9691, 0.5893], ["O", 0.0983, 0.7113, 0.5589], ["O", 0.9246, 0.7801, 0.7337], ["Sc", 0.3632, 0.6141, 0.3839], ["O", 0.5142, 0.8326, 0.6054], ["O", 0.262, 0.5765, 0.7958], ["O", 0.4876, 0.554, 0.5402], ["Sc", 0.8846, 0.973, 0.4758], ["O", 0.289, 0.9394, 0.3749], ["O", 0.1986, 0.6679, 0.3758], ["Sc", 0.4531, 0.0642, 0.5226], ["Sc", 0.0808, 0.8523, 0.5127], ["Sc", 0.9336, 0.6055, 0.7134], ["O", 0.2989, 0.8512, 0.8253], ["O", 0.5252, 0.0728, 0.4443], ["O", 0.7159, 0.8292, 0.5163], ["Sc", 0.8839, 0.6174, 0.436], ["Sc", 0.2523, 0.1897, 0.4778], ["Ti", 0.3576, 0.0774, 0.6432], ["O", 0.6822, 0.7326, 0.6048], ["O", 0.7527, 0.1346, 0.7226], ["O", 0.6807, 0.488, 0.5759], ["O", 0.2352, 0.9731, 0.6974], ["O", 0.5817, 0.1576, 0.3511], ["Sc", 0.8228, 0.2325, 0.5788], ["O", 0.8055, 0.6214, 0.6557], ["O", 0.049, 0.3855, 0.7056], ["Ti", 0.053, 0.5475, 0.5126], ["O", 0.9339, 0.4539, 0.5716], ["O", 0.0601, 0.5598, 0.8552], ["O", 0.4534, 0.4594, 0.641], ["O", 0.0301, 0.6203, 0.6471], ["O", 0.3326, 0.6422, 0.4536], ["O", 0.8868, 0.7252, 0.5492], ["Sc", 0.7108, 0.277, 0.4631], ["O", 0.9728, 0.0466, 0.7101], ["O", 0.7176, 0.0656, 0.6195], ["O", 0.3983, 0.7071, 0.3025], ["O", 0.4567, 0.8403, 0.3846], ["O", 0.2431, 0.3014, 0.5398], ["O", 0.5905, 0.3375, 0.4096], ["Ti", 0.7546, 0.7628, 0.362], ["Sc", 0.0658, 0.1408, 0.5834], ["O", 0.0697, 0.0303, 0.5206], ["O", 0.2086, 0.5602, 0.5561], ["Ti", 0.9093, 0.6044, 0.5952], ["O", 0.2502, 0.9864, 0.4689], ["O", 0.4371, 0.238, 0.5088], ["Sc", 0.0318, 0.4535, 0.7825], ["O", 0.4184, 0.8438, 0.7292], ["O", 0.0916, 0.6921, 0.4648], ["Sc", 0.8273, 0.8259, 0.6731], ["O", 0.8586, 0.0872, 0.5372], ["O", 0.0535, 0.1454, 0.4331], ["O", 0.384, 0.9541, 0.2792], ["O", 0.1294, 0.685, 0.2927], ["O", 0.26, 0.2705, 0.7281], ["O", 0.2896, 0.6331, 0.6548], ["O", 0.5524, 0.6257, 0.3813], ["O", 0.6372, 0.311, 0.2723], ["Ti", 0.1555, 0.088, 0.7096], ["Sc", 0.3167, 0.7712, 0.5807], ["Ti", 0.4399, 0.1261, 0.3958], ["O", 0.6719, 0.0057, 0.3136], ["Sc", 0.0922, 0.4748, 0.6324], ["O", 0.1246, 0.648, 0.7405], ["Sc", 0.4406, 0.3606, 0.5662], ["H", 0.1151, 0.6828, 0.2569], ["H", 0.9811, 0.866, 0.3103], ["H", 0.8893, 0.4084, 0.2591], ["H", 0.5925, 0.9729, 0.1851], ["H", 0.1762, 0.0766, 0.8072], ["H", 0.4439, 0.7935, 0.9107], ["H", 0.9836, 0.8444, 0.7597], ["H", 0.9932, 0.5808, 0.87]]}, "structure_after_r2scan": {"lattice_angstrom": [[11.0, 0.0, 0.0], [-5.5, 9.526, 0.0], [0.0, 0.0, 26.487]], "sites_fractional": [["Mo", 0.2231, 0.7104, 0.058], ["S", 0.8905, 0.3782, 0.9991], ["S", 0.8898, 0.3775, 0.1172], ["Mo", 0.3903, 0.0453, 0.0584], ["S", 0.0565, 0.7109, 0.9991], ["S", 0.0567, 0.7108, 0.1171], ["Mo", 0.2236, 0.2115, 0.0583], ["S", 0.8902, 0.8771, 0.9992], ["S", 0.8907, 0.8785, 0.1171], ["Mo", 0.3901, 0.5447, 0.0583], ["S", 0.0576, 0.2119, 0.9991], ["S", 0.0565, 0.2108, 0.1171], ["Mo", 0.5575, 0.8781, 0.058], ["S", 0.2231, 0.5437, 0.9993], ["S", 0.2233, 0.5444, 0.1172], ["Mo", 0.5568, 0.3779, 0.0586], ["S", 0.2237, 0.0449, 0.9994], ["S", 0.2234, 0.0448, 0.1173], ["Mo", 0.7237, 0.7113, 0.0585], ["S", 0.3905, 0.3781, 0.9994], ["S", 0.39, 0.378, 0.1173], ["Mo", 0.8908, 0.0446, 0.0577], ["S", 0.5572, 0.7109, 0.9994], ["S", 0.557, 0.7117, 0.1174], ["Mo", 0.7236, 0.2114, 0.0579], ["S", 0.3902, 0.8787, 0.9995], ["S", 0.3894, 0.8774, 0.1167], ["Mo", 0.89, 0.5443, 0.0583], ["S", 0.5565, 0.2116, 0.9993], ["S", 0.5574, 0.211, 0.1175], ["Mo", 0.0571, 0.8779, 0.0582], ["S", 0.7231, 0.5444, 0.9995], ["S", 0.7237, 0.5445, 0.1174], ["Mo", 0.0568, 0.3778, 0.0583], ["S", 0.7237, 0.0446, 0.9988], ["S", 0.7256, 0.0458, 0.1161], ["Ti", 0.6343, 0.4198, 0.6486], ["O", 0.9687, 0.2444, 0.7897], ["O", 0.7452, 0.8903, 0.4036], ["O", 0.6533, 0.1785, 0.5263], ["O", 0.8862, 0.3911, 0.2957], ["O", 0.492, 0.0881, 0.6876], ["O", 0.6486, 0.8239, 0.6889], ["Ti", 0.2995, 0.8014, 0.321], ["Sc", 0.2962, 0.8008, 0.4414], ["Sc", 0.4892, 0.666, 0.6467], ["O", 0.3626, 0.3997, 0.4457], ["O", 0.699, 0.756, 0.2974], ["Sc", 0.1138, 0.9614, 0.3968], ["O", 0.1788, 0.0268, 0.7778], ["O", 0.5896, 0.965, 0.2178], ["O", 0.8941, 0.4667, 0.3854], ["O", 0.0623, 0.3862, 0.4778], ["O", 0.5644, 0.3955, 0.7178], ["Ti", 0.6708, 0.6419, 0.5411], ["Ti", 0.2556, 0.6856, 0.8465], ["O", 0.8405, 0.4339, 0.7652], ["O", 0.808, 0.1828, 0.4223], ["Ti", 0.9354, 0.1966, 0.7266], ["O", 0.4861, 0.249, 0.6188], ["Ti", 0.0021, 0.2722, 0.4229], ["Sc", 0.5941, 0.9755, 0.6808], ["O", 0.2033, 0.1289, 0.6369], ["O", 0.8865, 0.9497, 0.6129], ["Sc", 0.656, 0.2598, 0.7397], ["Ti", 0.4081, 0.4159, 0.7102], ["Sc", 0.6377, 0.9958, 0.3858], ["O", 0.9483, 0.8249, 0.4449], ["Ti", 0.7192, 0.9134, 0.5813], ["O", 0.851, 0.4531, 0.4834], ["O", 0.9545, 0.8611, 0.3445], ["Ti", 0.0343, 0.5036, 0.3439], ["Ti", 0.2828, 0.6575, 0.7266], ["Sc", 0.568, 0.0989, 0.2735], ["O", 0.3713, 0.7035, 0.8998], ["O", 0.7553, 0.368, 0.6646], ["O", 0.5101, 0.1471, 0.7864], ["O", 0.1014, 0.3871, 0.3679], ["O", 0.005, 0.2678, 0.6091], ["O", 0.6741, 0.5695, 0.4702], ["O", 0.3654, 0.8422, 0.5125], ["O", 0.4183, 0.5796, 0.7223], ["Sc", 0.5739, 0.8229, 0.2722], ["Sc", 0.3509, 0.9817, 0.7623], ["Sc", 0.7028, 0.3738, 0.336], ["Sc", 0.2894, 0.4843, 0.504], ["O", 0.7445, 0.5799, 0.3716], ["Ti", 0.5416, 0.4757, 0.4229], ["O", 0.2856, 0.1584, 0.3969], ["O", 0.3275, 0.9627, 0.5896], ["O", 0.0841, 0.6996, 0.5584], ["O", 0.9185, 0.7722, 0.7328], ["Sc", 0.3496, 0.6036, 0.3812], ["O", 0.5027, 0.8244, 0.6041], ["O", 0.2529, 0.5727, 0.7952], ["O", 0.4726, 0.5383, 0.5398], ["Sc", 0.8714, 0.9579, 0.4748], ["O", 0.2719, 0.9261, 0.3727], ["O", 0.183, 0.6551, 0.3743], ["Sc", 0.4429, 0.0513, 0.5215], ["Sc", 0.0693, 0.84, 0.5113], ["Sc", 0.9164, 0.5891, 0.7124], ["O", 0.2942, 0.8462, 0.8237], ["O", 0.5108, 0.0591, 0.443], ["O", 0.7028, 0.8179, 0.5163], ["Sc", 0.8689, 0.6056, 0.4359], ["Sc", 0.2398, 0.1762, 0.4779], ["Ti", 0.3521, 0.0726, 0.6434], ["O", 0.6668, 0.7215, 0.604], ["O", 0.747, 0.1331, 0.722], ["O", 0.6699, 0.4809, 0.5777], ["O", 0.2261, 0.9672, 0.6963], ["O", 0.5685, 0.1451, 0.3502], ["Sc", 0.8186, 0.2179, 0.5726], ["O", 0.7943, 0.6208, 0.6556], ["O", 0.0366, 0.3818, 0.7055], ["Ti", 0.0371, 0.5351, 0.5127], ["O", 0.9172, 0.4403, 0.5726], ["O", 0.0561, 0.5584, 0.8562], ["O", 0.4439, 0.4545, 0.6425], ["O", 0.0166, 0.6119, 0.6458], ["O", 0.3165, 0.6262, 0.4514], ["O", 0.8725, 0.711, 0.5461], ["Sc", 0.6978, 0.2651, 0.4604], ["O", 0.9647, 0.0403, 0.7084], ["O", 0.7089, 0.0597, 0.6167], ["O", 0.3828, 0.6952, 0.3011], ["O", 0.441, 0.8281, 0.3829], ["O", 0.2287, 0.289, 0.5395], ["O", 0.5772, 0.3247, 0.4091], ["Ti", 0.7385, 0.7485, 0.3608], ["Sc", 0.0561, 0.1296, 0.583], ["O", 0.059, 0.0169, 0.5204], ["O", 0.1943, 0.5494, 0.5552], ["Ti", 0.8933, 0.5938, 0.5948], ["O", 0.2373, 0.9751, 0.4665], ["O", 0.4208, 0.2222, 0.5117], ["Sc", 0.0234, 0.4489, 0.784], ["O", 0.4087, 0.8383, 0.7265], ["O", 0.0774, 0.6784, 0.4642], ["Sc", 0.8202, 0.8221, 0.6741], ["O", 0.8517, 0.0759, 0.5348], ["O", 0.04, 0.1304, 0.4326], ["O", 0.3689, 0.9411, 0.2775], ["O", 0.1087, 0.6677, 0.2917], ["O", 0.2405, 0.2669, 0.7273], ["O", 0.2758, 0.6249, 0.6535], ["O", 0.5358, 0.6096, 0.3808], ["O", 0.6245, 0.2992, 0.2712], ["Ti", 0.1478, 0.0825, 0.7089], ["Sc", 0.3019, 0.7604, 0.581], ["Ti", 0.423, 0.1102, 0.3945], ["O", 0.6584, 0.994, 0.3115], ["Sc", 0.0777, 0.4647, 0.6319], ["O", 0.1108, 0.6407, 0.7398], ["Sc", 0.4242, 0.3472, 0.5685], ["H", 0.0843, 0.6612, 0.2565], ["H", 0.9656, 0.8636, 0.3084], ["H", 0.8671, 0.3864, 0.2601], ["H", 0.5269, 0.9374, 0.1892], ["H", 0.1796, 0.0815, 0.8063], ["H", 0.4419, 0.7967, 0.9096], ["H", 0.9787, 0.833, 0.7593], ["H", 0.9881, 0.5815, 0.8687]]}, "definitions": "The barrier for holes is the channel's valence edge less the insulator's, and that for electrons is the insulator's conduction edge less the channel's. By our own rule, the glass's valence edge passes over one filled level for every 20 anions, which in oxides usually puts it 0.2 to 0.7 eV under the highest, and with nitrogen can put it further. Its conduction edge passes over up to as many empty levels that are spread over fewer than ten atoms.", "run_times": ["r²SCAN and HSE06 on the channel in our DFT code, 2 runs (3 to 12 atoms): 8 to 30 s each on 16 vCPUs (AMD EPYC, Intel Xeon).", "melt, quench and vibrations of the glass with PET-MAD, 6 runs (108 atoms): 1,281 to 2,616 s each on 4 vCPUs (AMD EPYC, Intel Xeon).", "r²SCAN relaxation of the glass in our DFT code, 6 runs (108 atoms): 129 to 663 s each on 16 vCPUs (AMD EPYC, Intel Xeon).", "levels of the glass in our DFT code, once with HSE06 and twice with dielectric-dependent PBE0, 6 runs (108 atoms): 391 to 522 s each on 16 vCPUs (AMD EPYC, Intel Xeon).", "melt and quench of the film with PET-MAD, 16 runs (128 atoms): 1,856 to 2,106 s each on 4 vCPUs (AMD EPYC).", "relaxation of the sheet on the film with PET-MAD and D3, 16 runs (164 atoms): 491 to 1,086 s each on 4 vCPUs (AMD EPYC).", "r²SCAN+rVV10 relaxation of the stack in our DFT code, 16 runs (164 atoms): 78 to 210 s each on 16 vCPUs (AMD EPYC, Intel Xeon)."]}